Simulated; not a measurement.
{"material": "amorphous Ge₀.₉Al₀.₁O₁.₉₅ on InAs", "family": "amorphous insulators on silicon, germanium and other cubic channels", "design": {"channel": "InAs", "host": "Ge", "guest": "Al", "share": 0.1, "nitrogen": 0}, "what": "one cell of amorphous Ge₀.₉Al₀.₁O₁.₉₅", "formula": "Al4Ge35O76", "method": "Quenched from the melt with the learned potential PET-MAD, which also gave the vibrations, and relaxed with its cell in r²SCAN (our DFT code). The gap with vibrations is from one snapshot, so its difference from the gap at rest is noisy. A gap is at Γ. It passes over one filled level for every 20 anions, and up to as many empty ones that are spread over fewer than ten atoms. The optical permittivity is from r²SCAN in VASP.", "check_against_measurements": {"summary": "This method failed its check, against internal photoemission from one group on 12 channels and photoemission from seven groups on silicon. Between channels, a change in the insulator's conduction edge over the channel's valence edge was 0.68 eV off (root mean square), where 0.5 was allowed and predicting no change gives 0.70. A change of insulator was 0.69 eV off for electrons, against 0.64, and 0.87 for holes, against 0.92. Without silica, both were about twice as far off as predicting no change. Against internal photoemission, the conduction edges of insulators other than silica lay 0.5 eV too low on silicon, on average, and 0.5 eV too high on germanium. Barriers for holes were 0.7 eV too high on average, and Al₂O₃'s and HfO₂'s on silicon 0.9 to 2.3 eV too high. Nine of the alloy channels weren't compared, SiGe among them. The channel's gap, which the barrier for electrons subtracts, is unchecked, as are the density, the permittivity and the bonds.", "properties": {}}, "caveats": ["By our own rule, a cell is partly crystallised if its cations' strongest Bragg peak is over half a perfect crystal's. Glassy ones have 0.15 to 0.4 of it, and some lie between.", "The hybrid's gaps of these glasses can miss those of real films by about 2 eV either way. Silica's is 9.9 eV against a measured 8.9 (Afanas'ev and Stesmans, 2000)."], "quench_ps": 14.1, "partly_crystallised": false, "density_g_cm3": 3.49, "optical_permittivity_zz": 2.556, "gap_ev": {"r2scan": 3.608, "hse06": 4.797, "dielectric_dependent_pbe0": 7.045, "dielectric_dependent_pbe0_with_vibrations": 6.83}, "cations": {"Al": {"anions_around": 4.0, "median_bond_angstrom": 1.731}, "Ge": {"anions_around": 4.057, "median_bond_angstrom": 1.75}}, "largest_force_left_ev_angstrom": 0.034, "structure_from_learned_potential": {"lattice_angstrom": [[12.383, 0.0, 0.0], [0.0, 12.383, 0.0], [0.0, 0.0, 12.383]], "sites_fractional": [["O", 0.6628, 0.3686, 0.5655], ["O", 0.8725, 0.2763, 0.9263], ["O", 0.474, 0.2679, 0.7198], ["O", 0.124, 0.8926, 0.0681], ["Ge", 0.6779, 0.7709, 0.8159], ["O", 0.5667, 0.0232, 0.5666], ["O", 0.6817, 0.1067, 0.2108], ["Ge", 0.5296, 0.8637, 0.2422], ["Ge", 0.7693, 0.5414, 0.3788], ["Ge", 0.8535, 0.823, 0.1816], ["O", 0.9546, 0.1678, 0.3941], ["Ge", 0.2312, 0.1887, 0.0111], ["Ge", 0.7992, 0.5809, 0.1239], ["O", 0.5677, 0.3112, 0.1548], ["Ge", 0.4832, 0.9398, 0.4831], ["O", 0.4753, 0.3679, 0.468], ["Ge", 0.6784, 0.2465, 0.2228], ["Ge", 0.8611, 0.6225, 0.7392], ["Ge", 0.7495, 0.2496, 0.8567], ["Ge", 0.9275, 0.9867, 0.6981], ["O", 0.8387, 0.5652, 0.2563], ["O", 0.0364, 0.8984, 0.6767], ["O", 0.734, 0.8738, 0.8978], ["O", 0.8141, 0.7181, 0.0942], ["Ge", 0.4694, 0.8055, 0.6797], ["Ge", 0.5773, 0.5966, 0.9961], ["O", 0.69, 0.3275, 0.9744], ["O", 0.9706, 0.0877, 0.6132], ["O", 0.6391, 0.4956, 0.362], ["O", 0.8378, 0.9445, 0.112], ["O", 0.3561, 0.6027, 0.1781], ["Al", 0.0246, 0.6432, 0.919], ["O", 0.697, 0.3383, 0.7648], ["O", 0.2445, 0.3794, 0.467], ["O", 0.0817, 0.0342, 0.2428], ["O", 0.2462, 0.31, 0.0817], ["Ge", 0.0684, 0.7719, 0.7257], ["Ge", 0.3728, 0.7225, 0.1018], ["O", 0.1003, 0.5508, 0.8447], ["O", 0.7233, 0.0744, 0.9922], ["O", 0.1497, 0.5172, 0.6079], ["O", 0.9103, 0.0057, 0.8386], ["O", 0.517, 0.9583, 0.3468], ["O", 0.7654, 0.6682, 0.4433], ["Ge", 0.2739, 0.08, 0.5255], ["O", 0.3759, 0.556, 0.5575], ["O", 0.8325, 0.4987, 0.6862], ["O", 0.5797, 0.8525, 0.7542], ["O", 0.6493, 0.6518, 0.8891], ["O", 0.1786, 0.4679, 0.2249], ["O", 0.9761, 0.6799, 0.6747], ["Ge", 0.3103, 0.9978, 0.765], ["Ge", 0.8226, 0.35, 0.0398], ["O", 0.0963, 0.1338, 0.0205], ["O", 0.4556, 0.6795, 0.7368], ["O", 0.5363, 0.4837, 0.7139], ["O", 0.2749, 0.755, 0.0065], ["O", 0.362, 0.183, 0.4898], ["O", 0.6646, 0.5473, 0.0966], ["O", 0.7261, 0.1245, 0.7978], ["Al", 0.1898, 0.8452, 0.9404], ["Ge", 0.2397, 0.5907, 0.2586], ["O", 0.3086, 0.5132, 0.7709], ["Al", 0.608, 0.3767, 0.4282], ["O", 0.4936, 0.2406, 0.9511], ["O", 0.9857, 0.8089, 0.2249], ["O", 0.3444, 0.965, 0.4884], ["O", 0.1861, 0.7193, 0.2282], ["O", 0.2463, 0.0765, 0.6648], ["O", 0.2373, 0.6006, 0.3983], ["O", 0.6899, 0.8697, 0.4921], ["O", 0.0473, 0.6632, 0.0554], ["O", 0.2749, 0.0772, 0.0956], ["Ge", 0.7716, 0.0077, 0.8742], ["Ge", 0.7105, 0.0077, 0.1168], ["Ge", 0.2497, 0.5141, 0.5086], ["Ge", 0.0868, 0.7629, 0.1417], ["O", 0.4926, 0.7008, 0.0308], ["O", 0.3468, 0.3052, 0.2846], ["Ge", 0.4174, 0.5536, 0.6913], ["Ge", 0.8932, 0.1656, 0.5228], ["O", 0.5915, 0.7526, 0.307], ["Ge", 0.0816, 0.1386, 0.3427], ["O", 0.6622, 0.2698, 0.356], ["Ge", 0.706, 0.7802, 0.3876], ["O", 0.1551, 0.0914, 0.4521], ["O", 0.4861, 0.8083, 0.5394], ["O", 0.5077, 0.4716, 0.9739], ["Ge", 0.1827, 0.5702, 0.7358], ["Ge", 0.5526, 0.347, 0.0209], ["O", 0.7593, 0.7195, 0.7143], ["Ge", 0.3595, 0.3076, 0.4267], ["O", 0.1946, 0.712, 0.7032], ["O", 0.803, 0.2953, 0.1667], ["O", 0.8921, 0.6326, 0.876], ["O", 0.2821, 0.2177, 0.8816], ["O", 0.0784, 0.7767, 0.8724], ["O", 0.3544, 0.8789, 0.7081], ["O", 0.1227, 0.2524, 0.2709], ["Ge", 0.4187, 0.2058, 0.8364], ["O", 0.8754, 0.2821, 0.5939], ["O", 0.4256, 0.0678, 0.8119], ["O", 0.4033, 0.8307, 0.1891], ["Ge", 0.2248, 0.3345, 0.2198], ["Ge", 0.5818, 0.3556, 0.684], ["Al", 0.812, 0.4059, 0.584], ["O", 0.7881, 0.9557, 0.6711], ["O", 0.6083, 0.9116, 0.1337], ["O", 0.8423, 0.4548, 0.4569], ["Ge", 0.1385, 0.0324, 0.1145], ["O", 0.8704, 0.4809, 0.0474], ["O", 0.2254, 0.9589, 0.8691], ["O", 0.7876, 0.8539, 0.3001], ["O", 0.7711, 0.0977, 0.4936], ["Ge", 0.7066, 0.9919, 0.5576]]}, "structure_after_r2scan": {"lattice_angstrom": [[12.576, -0.215, -0.131], [-0.215, 12.253, 0.206], [-0.131, 0.206, 11.944]], "sites_fractional": [["O", 0.6623, 0.3688, 0.5769], ["O", 0.8638, 0.2737, 0.9475], ["O", 0.4615, 0.2754, 0.7155], ["O", 0.1248, 0.8936, 0.065], ["Ge", 0.6826, 0.7673, 0.8133], ["O", 0.5754, 0.0223, 0.5635], ["O", 0.6896, 0.1162, 0.1994], ["Ge", 0.5346, 0.87, 0.2322], ["Ge", 0.7803, 0.5416, 0.3795], ["Ge", 0.8497, 0.8365, 0.1758], ["O", 0.9612, 0.179, 0.3898], ["Ge", 0.2212, 0.2, 0.999], ["Ge", 0.8037, 0.5903, 0.1223], ["O", 0.5606, 0.3101, 0.1766], ["Ge", 0.4867, 0.9425, 0.4761], ["O", 0.4764, 0.3814, 0.4578], ["Ge", 0.6773, 0.2508, 0.2382], ["Ge", 0.8578, 0.6158, 0.7413], ["Ge", 0.7424, 0.2237, 0.8816], ["Ge", 0.9459, 0.9785, 0.6943], ["O", 0.8518, 0.5809, 0.2588], ["O", 0.0427, 0.8862, 0.6629], ["O", 0.7384, 0.8739, 0.8948], ["O", 0.8113, 0.7305, 0.0866], ["Ge", 0.4701, 0.8028, 0.6788], ["Ge", 0.577, 0.5958, 0.0062], ["O", 0.6845, 0.3111, 0.0021], ["O", 0.9827, 0.0859, 0.607], ["O", 0.6571, 0.4824, 0.3523], ["O", 0.8357, 0.9612, 0.1017], ["O", 0.3472, 0.6104, 0.1944], ["Al", 0.0249, 0.6372, 0.9274], ["O", 0.672, 0.3178, 0.798], ["O", 0.2473, 0.3666, 0.4707], ["O", 0.0697, 0.038, 0.2342], ["O", 0.2294, 0.3277, 0.0597], ["Ge", 0.0704, 0.7566, 0.7176], ["Ge", 0.373, 0.7235, 0.1029], ["O", 0.0994, 0.542, 0.8612], ["O", 0.7204, 0.0828, 0.9633], ["O", 0.1498, 0.4877, 0.6271], ["O", 0.9264, 0.9918, 0.8382], ["O", 0.5287, 0.9646, 0.3383], ["O", 0.7619, 0.6657, 0.4456], ["Ge", 0.2841, 0.0828, 0.5083], ["O", 0.3677, 0.5467, 0.5688], ["O", 0.8232, 0.4856, 0.7043], ["O", 0.5879, 0.8492, 0.7446], ["O", 0.6495, 0.6501, 0.8945], ["O", 0.162, 0.4803, 0.2136], ["O", 0.9722, 0.6669, 0.668], ["Ge", 0.3175, 0.9975, 0.7608], ["Ge", 0.8169, 0.3542, 0.0547], ["O", 0.0907, 0.134, 0.9999], ["O", 0.4511, 0.6776, 0.746], ["O", 0.5383, 0.4864, 0.7224], ["O", 0.2748, 0.7527, 0.0041], ["O", 0.3723, 0.1823, 0.4551], ["O", 0.6685, 0.5512, 0.1091], ["O", 0.7603, 0.1296, 0.7739], ["Al", 0.1899, 0.8437, 0.9381], ["Ge", 0.2268, 0.5972, 0.2661], ["O", 0.3106, 0.5072, 0.794], ["Al", 0.6095, 0.3727, 0.4329], ["O", 0.482, 0.2394, 0.9633], ["O", 0.9794, 0.8228, 0.2256], ["O", 0.3509, 0.9665, 0.4768], ["O", 0.1781, 0.7291, 0.241], ["O", 0.2636, 0.0816, 0.653], ["O", 0.2186, 0.592, 0.4107], ["O", 0.691, 0.8598, 0.4995], ["O", 0.0387, 0.6639, 0.0681], ["O", 0.2645, 0.0927, 0.0964], ["Ge", 0.7844, 0.0008, 0.8415], ["Ge", 0.7108, 0.0208, 0.1016], ["Ge", 0.2427, 0.4984, 0.5204], ["Ge", 0.0785, 0.7695, 0.1501], ["O", 0.4916, 0.6964, 0.0375], ["O", 0.3399, 0.3366, 0.2663], ["Ge", 0.4159, 0.5471, 0.706], ["Ge", 0.8978, 0.1643, 0.5194], ["O", 0.5912, 0.7548, 0.3001], ["Ge", 0.0808, 0.1425, 0.3344], ["O", 0.6574, 0.2546, 0.378], ["Ge", 0.7049, 0.779, 0.3861], ["O", 0.1607, 0.0902, 0.4417], ["O", 0.482, 0.8071, 0.5331], ["O", 0.5094, 0.4688, 0.9824], ["Ge", 0.1845, 0.5553, 0.7515], ["Ge", 0.5502, 0.3423, 0.0345], ["O", 0.76, 0.7133, 0.7113], ["Ge", 0.3626, 0.318, 0.4116], ["O", 0.1922, 0.6957, 0.6983], ["O", 0.7992, 0.3176, 0.1954], ["O", 0.8946, 0.6343, 0.8799], ["O", 0.278, 0.2216, 0.8673], ["O", 0.0822, 0.7686, 0.8688], ["O", 0.3614, 0.8776, 0.7101], ["O", 0.1209, 0.2565, 0.2541], ["Ge", 0.4141, 0.2085, 0.8384], ["O", 0.8702, 0.274, 0.5953], ["O", 0.4272, 0.0692, 0.8206], ["O", 0.4069, 0.8388, 0.1813], ["Ge", 0.2148, 0.3511, 0.2024], ["Ge", 0.5801, 0.3565, 0.6967], ["Al", 0.8118, 0.3992, 0.5926], ["O", 0.7978, 0.9524, 0.6772], ["O", 0.6087, 0.9216, 0.1172], ["O", 0.8531, 0.4615, 0.4688], ["Ge", 0.1315, 0.0371, 0.1056], ["O", 0.8661, 0.4881, 0.0469], ["O", 0.2249, 0.9584, 0.8602], ["O", 0.7839, 0.8616, 0.297], ["O", 0.7857, 0.0819, 0.482], ["Ge", 0.7105, 0.9861, 0.5568]]}, "run_times": ["r²SCAN and HSE06 on the channel's crystal in our DFT code (8 atoms): 52 s on 16 vCPUs (AMD EPYC).", "melt, quench and vibrations of the glass with PET-MAD, 6 runs (115 atoms): 907 to 3,920 s each on 4 vCPUs (AMD EPYC, Intel Xeon).", "r²SCAN relaxation of the glass in our DFT code, 6 runs (115 atoms): 128 to 476 s each on 16 vCPUs (AMD EPYC, Intel Xeon).", "levels of the glass in our DFT code, once with HSE06 and twice with dielectric-dependent PBE0, 6 runs (115 atoms): 392 to 1,211 s each on 16 vCPUs (AMD EPYC).", "melt and quench of the insulator on the channel with PET-MAD, 10 runs (271 atoms): 634 to 6,049 s each on 16 vCPUs (AMD EPYC, Intel Xeon).", "r²SCAN relaxation of the stack in our DFT code, 10 runs (271 atoms): 343 to 614 s each on 16 vCPUs (AMD EPYC, Intel Xeon)."]}